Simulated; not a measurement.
{"formula": "Y3TaO7", "space_group": "P1", "property": "electric field gradients and quadrupole couplings", "method": {"name": "r²SCAN", "program": "dft", "known_error": "In our tests on 74 crystals, 83 quadrupole couplings of various elements lay typically 10% from the measured ones, and within 25% four times in five, though small ones can be far off."}, "notes": ["The gradients are for atoms at rest. Vzz is the tensor's principal value of largest size. A coupling is the size of eQVzz/h, for the isotope's tabulated quadrupole moment Q (Stone, IAEA, INDC(NDS)-0833, 2021). A site's number counts its element's sites in the structure's order.", "Spin–orbit coupling is left out, which can move the gradients at and beside Ta. In our tests it moved some heavy elements' by next to nothing, and Bi's in Bi₂Se₃ by over half.", "The remaining notes are on the crystal's structure and ground state.", "In a wide-gap oxide of Ti, V, Nb, Ta, Mo or W, the gap in r²SCAN is typically 0 to 15% below the measured edge of absorption, by our tests."], "caution": "Some of these results are doubtful; see the notes after them.", "structure": {"cell": {"a": 5.601, "b": 7.506, "c": 8.004, "alpha": 62.66, "beta": 89.79, "gamma": 89.76}, "sites": [["Y", "1a", 0, 0, 0], ["Y", "1a", 0.0055, 0.5077, 0.9671], ["Y", "1a", 0.049, 0.6314, 0.434], ["Y", "1a", 0.4901, 0.0778, 0.1946], ["Y", "1a", 0.544, 0.5778, 0.2011], ["Y", "1a", 0.9754, 0.1373, 0.4268], ["Ta", "1a", 0.481, 0.2388, 0.6525], ["Ta", "1a", 0.5097, 0.7384, 0.6685], ["O", "1a", 0.1454, 0.2127, 0.0988], ["O", "1a", 0.1799, 0.102, 0.7272], ["O", "1a", 0.2708, 0.3647, 0.3905], ["O", "1a", 0.2716, 0.8936, 0.4853], ["O", "1a", 0.3013, 0.8144, 0.1895], ["O", "1a", 0.3671, 0.5034, 0.6472], ["O", "1a", 0.3845, 0.6544, 0.9059], ["O", "1a", 0.6253, 0.1495, 0.8928], ["O", "1a", 0.6371, 0.0105, 0.6185], ["O", "1a", 0.7238, 0.3224, 0.1764], ["O", "1a", 0.7478, 0.3969, 0.4841], ["O", "1a", 0.8082, 0.8949, 0.3174], ["O", "1a", 0.8257, 0.6308, 0.6962], ["O", "1a", 0.8944, 0.6956, 0.0894]], "relaxed_in": "r²SCAN", "starting_structure": "a calculated one from the Alexandria database"}, "values": {"sites": {"Y1": {"Vzz_1e21_V_per_m2": -5.44, "asymmetry": 0.45}, "Y2": {"Vzz_1e21_V_per_m2": -9.7, "asymmetry": 0.43}, "Y3": {"Vzz_1e21_V_per_m2": 7.72, "asymmetry": 0.58}, "Y4": {"Vzz_1e21_V_per_m2": 17.4, "asymmetry": 0.76}, "Y5": {"Vzz_1e21_V_per_m2": 15.2, "asymmetry": 0.84}, "Y6": {"Vzz_1e21_V_per_m2": -6.2, "asymmetry": 0.59}, "Ta1": {"Vzz_1e21_V_per_m2": -26.3, "asymmetry": 0.66, "isotope": "181Ta", "quadrupole_coupling_size_MHz": 2017, "highest_NQR_line_MHz": 412}, "Ta2": {"Vzz_1e21_V_per_m2": 35.0, "asymmetry": 0.81, "isotope": "181Ta", "quadrupole_coupling_size_MHz": 2682, "highest_NQR_line_MHz": 535}, "O1": {"Vzz_1e21_V_per_m2": 2.89, "asymmetry": 0.72, "Vzz_axis": "along c", "isotope": "17O", "quadrupole_coupling_size_MHz": 1.79, "highest_NQR_line_MHz": 0.497}, "O2": {"Vzz_1e21_V_per_m2": -1.69, "asymmetry": 0.89, "Vzz_axis": "at 78° to its shortest bond (to Ta)", "isotope": "17O", "quadrupole_coupling_size_MHz": 1.04, "highest_NQR_line_MHz": 0.281}, "O3": {"Vzz_1e21_V_per_m2": -3.83, "asymmetry": 0.44, "Vzz_axis": "towards a neighbouring Y", "isotope": "17O", "quadrupole_coupling_size_MHz": 2.37, "highest_NQR_line_MHz": 0.686}, "O4": {"Vzz_1e21_V_per_m2": -2.72, "asymmetry": 0.85, "Vzz_axis": "at 65° to its shortest bond (to Ta)", "isotope": "17O", "quadrupole_coupling_size_MHz": 1.69, "highest_NQR_line_MHz": 0.457}, "O5": {"Vzz_1e21_V_per_m2": -2.4, "asymmetry": 0.37, "Vzz_axis": "at 54° to its shortest bond (to Y)", "isotope": "17O", "quadrupole_coupling_size_MHz": 1.48, "highest_NQR_line_MHz": 0.434}, "O6": {"Vzz_1e21_V_per_m2": 2.67, "asymmetry": 0.86, "Vzz_axis": "along b", "isotope": "17O", "quadrupole_coupling_size_MHz": 1.65, "highest_NQR_line_MHz": 0.447}, "O7": {"Vzz_1e21_V_per_m2": -2.05, "asymmetry": 0.66, "Vzz_axis": "at 79° to its shortest bond (to Ta)", "isotope": "17O", "quadrupole_coupling_size_MHz": 1.27, "highest_NQR_line_MHz": 0.355}, "O8": {"Vzz_1e21_V_per_m2": 0.96, "asymmetry": 0.98, "isotope": "17O", "quadrupole_coupling_size_MHz": 0.594, "highest_NQR_line_MHz": 0.158}, "O9": {"Vzz_1e21_V_per_m2": 2.66, "asymmetry": 0.55, "Vzz_axis": "at 33° to its shortest bond (to Ta)", "isotope": "17O", "quadrupole_coupling_size_MHz": 1.65, "highest_NQR_line_MHz": 0.469}, "O10": {"Vzz_1e21_V_per_m2": -2.6, "asymmetry": 0.49, "Vzz_axis": "at 54° to its shortest bond (to Y)", "isotope": "17O", "quadrupole_coupling_size_MHz": 1.61, "highest_NQR_line_MHz": 0.462}, "O11": {"Vzz_1e21_V_per_m2": -2.42, "asymmetry": 0.65, "Vzz_axis": "along c", "isotope": "17O", "quadrupole_coupling_size_MHz": 1.5, "highest_NQR_line_MHz": 0.42}, "O12": {"Vzz_1e21_V_per_m2": -3.1, "asymmetry": 0.41, "Vzz_axis": "at 15° to its shortest bond (to Y)", "isotope": "17O", "quadrupole_coupling_size_MHz": 1.92, "highest_NQR_line_MHz": 0.558}, "O13": {"Vzz_1e21_V_per_m2": 1.34, "asymmetry": 0.64, "Vzz_axis": "towards a neighbouring Ta", "isotope": "17O", "quadrupole_coupling_size_MHz": 0.829, "highest_NQR_line_MHz": 0.233}, "O14": {"Vzz_1e21_V_per_m2": 2.61, "asymmetry": 0.62, "Vzz_axis": "at 65° to its shortest bond (to Y)", "isotope": "17O", "quadrupole_coupling_size_MHz": 1.62, "highest_NQR_line_MHz": 0.455}}}, "ground_state": {"method": "r²SCAN", "program": "dft", "energy_above_hull_meV_per_atom": 112, "magnetic_order": "none"}, "notes_on_the_results": {"notes": ["By Löwdin's projections, O1's p orbital along the axis of Vzz holds 1.66 electrons, and the two across it 1.68 each on average; O12's p orbital along the axis of Vzz holds 1.69 electrons, and the two across it 1.67 each on average; O3's p orbital along the axis of Vzz holds 1.71 electrons, and the two across it 1.66 each on average. These counts move charge from anions to cations, so they compare only between sites with like neighbours, and to about 0.03 electron. In our tests an imbalance of under 0.2 electron followed the gradient poorly.", "Where the asymmetry is near 1, Vzz's sign and axis say little.", "The remaining notes are on the crystal's structure and ground state.", "The crystal lies 112 meV per atom above another structure of this formula, a measured one (COD 1525169) in space group C222_1."]}, "run_times": {"this_property": ["r²SCAN single point with electric field gradients (22 atoms, 140 k-points): 23 s on 16 vCPUs (AMD EPYC).", "r²SCAN single point (22 atoms, 140 k-points): 39 s on 16 vCPUs (AMD EPYC).", "Together these used 17 vCPU-minutes."]}}